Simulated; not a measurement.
{"formula": "Hf3TiC2Sb2", "space_group": "P3m1", "property": "relaxed structure and formation energy", "method": {"name": "r²SCAN", "program": "dft", "known_error": "On compounds other than oxides and halides in our tests, it missed measured formation enthalpies by 0.06 eV per atom and volumes by 1.6% on average. Its competing phases and elements may have used any of our builds. Put on one zero, their energies agreed within 0.13 meV per atom in nine of ten, but about one magnetic run in fifty ended in another state."}, "notes": ["A learned potential took the relaxation's first steps, and DFT finished it. No distortion of lower symmetry was looked for, except any that an order of spins or orbitals brings, so the crystal may be unstable against one.", "The values with spin–orbit coupling rest on a further run, with no atom moved. All the others leave it out.", "The hull is built from a list of measured and predicted phases of these elements, in the same method. Most of those were relaxed by a learned potential and then loosely by DFT, which in a few left the potential's cell as it was.", "In our tests the cohesive energies of 22 transition metals missed by 0.4 eV per atom on average, and a compound carries its elements' errors in proportion.", "The states at the Fermi level are averaged over about 0.1 eV.", "A label such as Hf1 counts that element's sites, in the structure's order.", "Our list of phases has no other structure of this formula, so none was compared."], "values": {"formation_energy_eV_per_atom": -0.805, "energy_above_hull_meV_per_atom": 36, "cohesive_energy_eV_per_atom": 6.32, "band_gap_eV": 0.0, "states_at_fermi_level_per_eV_per_atom": 0.49, "unenhanced_sommerfeld_coefficient_mJ_per_K2_per_mol_of_atoms": 1.16, "density_g_per_cm3": 10.55, "volume_Å3_per_atom": 16.74, "magnetic_order": "none", "formation_energy_with_spin_orbit_eV_per_atom": -0.805, "band_gap_with_spin_orbit_eV": 0.0, "states_at_fermi_level_with_spin_orbit_per_eV_per_atom": 0.5, "dimensions_of_bonding": 3, "is_polar": true, "nearest_neighbours_Å": {"Ti–C": 2.22, "Hf–C": 2.28, "Ti–Sb": 2.86, "Hf–Sb": 2.98}, "neighbours": {"Hf1": "3 C at 2.28 Å, 3 Ti at 2.98 Å, 3 Sb at 2.99 Å and 6 Hf at 3.38 Å", "Hf2 and Hf3": "3 C at 2.29 Å, 3 Sb at 2.98 to 2.99 Å and 9 Hf at 3.10 to 3.38 Å", "Ti": "3 C at 2.22 Å, 3 Sb at 2.86 Å, 3 Hf at 2.98 Å and 6 Ti at 3.38 Å", "C1": "6 Hf at 2.29 Å [CHf₆ octahedron, angles 85 to 95°]", "C2": "3 Ti at 2.22 Å and 3 Hf at 2.28 Å [CTi₃Hf₃ octahedron, angles 83 to 99°]", "Sb1": "3 Ti at 2.86 Å, 3 Hf at 2.99 Å and 6 Sb at 3.38 Å", "Sb2": "6 Hf (3 at 2.98 and 3 at 2.99 Å) and 6 Sb at 3.38 Å [anticuboctahedron]"}, "lowest_mixture_of_other_formulas": [{"formula": "HfC", "space_group": "Fm-3m", "share_of_atoms": 0.5, "formation_energy_eV_per_atom": -1.086, "structure_is_from": "the Materials Project"}, {"formula": "HfSb", "space_group": "Cmcm", "share_of_atoms": 0.25, "formation_energy_eV_per_atom": -0.624, "structure_is_from": "the Materials Project"}, {"formula": "TiSb", "space_group": "P6_3/mmc", "share_of_atoms": 0.25, "formation_energy_eV_per_atom": -0.567, "structure_is_from": "the Materials Project"}], "energy_above_that_mixture_meV_per_atom": 36}, "structure": {"cell": {"a": 3.379, "c": 13.543}, "sites": [["Hf", "1a", 0, 0, 0], ["Hf", "1a", 0, 0, 0.3339], ["Hf", "1b", "1/3", "2/3", 0.5118], ["Ti", "1b", "1/3", "2/3", 0.8334], ["C", "1c", "2/3", "1/3", 0.4228], ["C", "1c", "2/3", "1/3", 0.9124], ["Sb", "1a", 0, 0, 0.6789], ["Sb", "1b", "1/3", "2/3", 0.1672]], "relaxed_in": "r²SCAN", "before_relaxation": {"source": "a calculated one from the Open Quantum Materials Database", "space_group": "P3m1", "cell": {"a": 3.378, "c": 13.659}, "sites": [["Hf", "1a", 0, 0, 0], ["Hf", "1a", 0, 0, 0.3349], ["Hf", "1b", "1/3", "2/3", 0.5123], ["Ti", "1b", "1/3", "2/3", 0.835], ["C", "1c", "2/3", "1/3", 0.4235], ["C", "1c", "2/3", "1/3", 0.9132], ["Sb", "1a", 0, 0, 0.6806], ["Sb", "1b", "1/3", "2/3", 0.1675]]}}, "notes_on_the_results": {"notes": ["Through its 3 C, Hf1 shares edges with 3 Ti, and corners with 6 Hf (Hf–C–Hf 95°) and 3 Ti. Through their 3 C, Hf2 and Hf3 each share edges with 3 Hf, and corners with 9 Hf (Hf–C–Hf 95 to 180°). Through its 3 C, Ti shares edges with 3 Hf, and corners with 3 Hf and 6 Ti (Ti–C–Ti 99°). That count leaves out Sb.", "The formation energy is relative to hcp Hf, ω-Ti (lower in r²SCAN than its usual form), graphite and rhombohedral Sb.", "No lower state came from starting with parallel or opposed spins."]}, "run_times": {"relaxation_and_ground_state": ["The learned potential PET-MAD, first guess at the structure, which DFT may not use (8 atoms): 10 s on 4 vCPUs (Intel Xeon).", "r²SCAN single point, 8 runs: from 11 s (8 atoms, 324 k-points, spin-polarised, light settings) to 49 s (16 atoms, 144 k-points, spin-polarised, light settings) on 4 vCPUs (AMD EPYC), summing to 2.9 min.", "r²SCAN single point, 2 runs (16 atoms, spin-polarised, light settings): 27 s (144 k-points) and 32 s (162 k-points) on 16 vCPUs (AMD EPYC).", "r²SCAN relaxation, 2 runs (8 atoms): 12 s (363 k-points, 5 steps) and 15 s (900 k-points, 4 steps) on 16 vCPUs (AMD EPYC).", "r²SCAN single point with band energies (8 atoms, 432 k-points, bands at 211 k-points): 12 s on 16 vCPUs (AMD EPYC).", "r²SCAN single point with density of states (8 atoms, 225 k-points, 1,800-point k-mesh for the density of states): 12 s on 16 vCPUs (AMD EPYC).", "r²SCAN+SOC single point with density of states (8 atoms, 225 k-points, 1,800-point k-mesh for the density of states): 38 s on 16 vCPUs (AMD EPYC).", "Together these used 52 vCPU-minutes."]}}